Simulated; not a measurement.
{"material": "amorphous SiO₂/largely crystalline HfO₂ with an oxide layer of 75% Dy and 25% Ce", "family": "dipole layers between amorphous silica and largely crystalline hafnia", "design": {"dopant": "Ce", "codopant": "Dy", "share": 75}, "added_cations_1e14_per_cm2": {"Ce": 1.81, "Dy": 5.44}, "method": "Learned potentials made this structure. NEP89 quenched the two films, and PET-MAD relaxed them, and then, with every mass set to 25 u, melted the middle of the stack at 5000 K, held it at 3200 K for 4.5 ps, cooled it to 1400 K in 9 ps and then to 100 K, and relaxed it. r²SCAN in our DFT code at 500 eV (PAW, Γ point, dipole correction) then relaxed it for up to 12 steps, towards 0.12 eV/Å. Atoms tagged 0 stayed where the potentials put them, and those tagged 2 moved as one body. The undoped stacks' and crystalline oxides' values were calculated beforehand in our DFT code, with the same PAW files. A threshold shift is the vacuum step of a blank, which is the same stack with a layer of HfO₂, less this stack's. The learned potential is poor for open 4f shells, so it melted Y in place of Dy, and only the DFT relaxation tells the two apart. There Dy is trivalent, with its 4f electrons held in the core, so their levels are left out of the gap.", "check_against_measurements": "This method missed its check: for six elements, differences between mean shifts were 0.32 V off, where 0.25 was allowed and predicting no change gives 0.44. That supports a large change's direction, and not its size. The other quantities are unchecked. No measured shift was compared for Ce. Measured with Dy alone, in other stacks: about −0.25 V from a 1 nm cap, of which an unknown share reached the interface (Van Elshocht et al., Journal of Vacuum Science and Technology B 27, 209, 2009).", "limits": "There is no silicon channel, gate metal or fixed charge, and the layer was put at the interface by hand. The potentials have no explicit long-range electrostatics. PET-MAD's energies favour large dipoles more than r²SCAN's do, so it probably exaggerates differences between layers. The slab's free faces can set its gap. The melt's height is fixed by an assumed volume for each oxide, which the added thickness mostly repeats.", "note": "This is one small glass. Its step scatters from glass to glass by 0.6 to 1.2 V, depending on the layer, so only the mean of many is a prediction. A state's shares are as our DFT code divides it among the atoms, and another division would give other shares.", "caution": "Some of these results are doubtful; see the notes after them.", "zero_of_the_shifts": "The blank only adds HfO₂ to HfO₂, which should shift nothing, yet its vacuum step lies 0.26 ± 0.05 V from that of the stack with no layer, for an unknown cause. So the zero of these shifts is unsure by about that much, and those from the blank were mostly more negative than the measured ones.", "threshold_shift_of_all_cells_V": {"mean": -0.515, "standard_error": 0.065, "cells": 123, "mean_from_the_stack_with_no_layer": -0.246}, "r2SCAN": {"vacuum_step_hafnia_less_silica_eV": -0.036, "slab_gap_eV": 1.084, "highest_filled_state_shares": {"O": 0.95, "Si": 0.0, "Hf": 0.04, "Dy": 0.0, "Ce": 0.0}, "lowest_empty_state_shares": {"O": 0.03, "Si": 0.0, "Hf": 0.0, "Dy": 0.0, "Ce": 0.97}, "threshold_shift_V": -1.552, "largest_force_left_eV_per_angstrom": 0.295, "dopants": {"Ce": {"effective_coordination_number": 3.59, "oxygen_bond_angstrom": 2.103, "share_of_its_oxygens_on_Si": 0.62, "share_of_its_oxygens_on_Hf": 0.25}, "Dy": {"effective_coordination_number": 5.52, "oxygen_bond_angstrom": 2.275, "share_of_its_oxygens_on_Si": 0.64, "share_of_its_oxygens_on_Hf": 0.36}}, "Si_O_Si_bridges": 37, "oxygens_on_one_Si": 22, "O_O_bonds": 0}, "structure_from_the_learned_potentials": {"cell_angstrom": [10.5, 10.5, 29.0], "elements": "O Si O O Si O O O O O O O Si Si O O Si Si O O Si O O O O O O Si Si O Si Si O Si Si Si O Si O O O Si Si O O O O O Si Si O O Si Si O O O O O O Si O O O O Si O O O O Si O O O O Hf O O Hf O O O O O O O Hf O O O O O O Hf O O O O Hf O O O Hf Hf O O Hf Hf O O O O O O O O Hf O Hf O Hf Hf O Hf O Hf O Hf O Hf Hf O Hf O O Hf O Hf Hf O O Hf O Hf Dy O Ce O O O O Dy Ce O Dy O Dy O O O O O Dy Dy O", "tags": "111010100010011100000100100111111011000101011111000100100001010010110010122222112211112221212122112212111122211111121222122221212111212122211211111111111111111111111", "positions_angstrom": [[3.706, 5.874, 9.941], [4.578, 7.844, 12.334], [0.633, 8.864, 12.06], [10.174, 3.996, 5.099], [5.192, 3.095, 10.824], [6.128, 1.006, 5.577], [6.252, 4.3, 10.69], [4.032, 7.667, 8.201], [0.287, 7.834, 7.415], [8.171, 8.088, 7.765], [5.761, 1.686, 10.149], [9.475, 1.37, 5.491], [5.433, 10.312, 6.472], [3.033, 4.553, 9.346], [9.881, 8.427, 9.758], [9.256, 1.859, 11.608], [9.619, 8.668, 8.165], [2.504, 10.096, 6.733], [2.319, 4.42, 5.478], [2.261, 8.677, 5.931], [0.765, 8.012, 5.871], [6.886, 6.772, 9.865], [1.303, 0.606, 6.36], [10.314, 9.224, 5.26], [1.862, 7.681, 9.907], [5.412, 8.695, 6.154], [7.575, 3.194, 5.401], [2.968, 3.281, 12.88], [6.221, 9.198, 14.53], [1.524, 4.297, 9.705], [0.524, 7.834, 10.815], [9.384, 2.023, 9.991], [9.602, 3.679, 9.709], [4.936, 7.294, 6.897], [6.57, 5.854, 11.193], [2.749, 5.94, 16.9], [6.409, 2.52, 7.704], [6.594, 1.3, 8.765], [6.242, 6.45, 7.344], [2.654, 0.192, 10.971], [8.523, 5.543, 8.323], [0.375, 0.095, 15.365], [10.264, 0.127, 6.144], [8.14, 1.298, 9.244], [4.056, 2.52, 18.244], [5.652, 8.844, 13.054], [0.252, 6.453, 11.641], [7.28, 10.453, 14.442], [9.132, 2.937, 5.808], [0.816, 5.0, 5.732], [6.099, 10.469, 7.954], [4.29, 8.318, 10.783], [6.217, 2.586, 6.078], [9.75, 4.507, 8.197], [1.489, 5.56, 17.895], [9.269, 3.171, 7.412], [0.504, 5.069, 7.33], [4.152, 6.164, 6.02], [0.719, 6.55, 5.167], [5.094, 9.669, 15.633], [3.755, 4.588, 6.251], [2.261, 4.743, 12.934], [2.544, 9.824, 8.325], [3.454, 4.271, 7.814], [3.246, 7.779, 13.198], [7.463, 6.754, 8.336], [5.353, 6.412, 12.103], [4.541, 3.074, 12.302], [3.888, 0.28, 6.331], [4.923, 3.544, 5.752], [3.448, 7.476, 9.699], [9.679, 10.195, 7.607], [1.551, 0.715, 19.979], [2.837, 2.434, 21.881], [0.112, 2.426, 22.075], [4.242, 7.675, 22.371], [2.87, 0.677, 23.832], [8.121, 0.678, 23.832], [8.48, 5.43, 14.013], [4.29, 1.055, 20.281], [0.105, 5.922, 22.08], [8.115, 4.176, 23.846], [9.267, 0.308, 19.743], [7.564, 5.053, 15.725], [3.14, 2.51, 14.284], [6.741, 6.695, 17.879], [9.488, 4.172, 22.371], [2.865, 4.174, 23.841], [0.431, 0.671, 23.89], [2.433, 7.118, 15.865], [2.829, 5.92, 21.883], [6.804, 4.216, 19.154], [8.079, 5.92, 21.885], [8.254, 7.079, 16.606], [8.088, 2.436, 21.885], [0.112, 9.42, 22.072], [9.691, 6.678, 14.896], [6.461, 9.62, 18.605], [1.579, 2.425, 23.463], [8.118, 7.673, 23.836], [9.223, 7.509, 20.198], [5.677, 7.68, 23.901], [5.344, 7.914, 18.748], [7.716, 3.589, 17.279], [9.731, 0.364, 16.495], [9.368, 4.469, 20.26], [4.241, 4.176, 22.37], [6.83, 2.428, 23.468], [5.358, 9.425, 22.079], [9.471, 3.852, 13.515], [7.082, 7.967, 15.214], [8.667, 8.704, 17.661], [3.777, 9.206, 18.24], [4.004, 7.636, 20.289], [6.681, 7.581, 20.224], [0.427, 7.674, 23.895], [2.392, 9.285, 19.698], [5.681, 0.676, 23.893], [9.493, 7.671, 22.368], [5.674, 4.176, 23.899], [8.134, 9.099, 19.674], [4.247, 0.678, 22.367], [2.866, 7.673, 23.838], [6.825, 5.926, 23.471], [5.362, 2.429, 22.078], [5.599, 2.572, 19.618], [5.355, 5.928, 22.084], [2.634, 2.44, 19.818], [2.836, 9.424, 21.882], [7.888, 5.917, 19.742], [0.059, 4.261, 18.691], [1.356, 2.545, 18.116], [1.578, 9.421, 23.463], [1.231, 9.645, 18.021], [8.088, 9.424, 21.883], [0.149, 0.784, 18.371], [0.424, 4.172, 23.897], [9.498, 0.673, 22.365], [6.828, 9.425, 23.465], [1.582, 4.216, 20.088], [7.68, 2.307, 15.733], [1.574, 5.92, 23.467], [9.402, 2.776, 17.926], [2.638, 6.011, 19.798], [7.34, 0.222, 16.778], [3.855, 3.247, 9.918], [2.525, 1.218, 9.414], [6.67, 1.918, 18.056], [4.2, 4.013, 20.271], [7.835, 5.812, 12.175], [0.305, 1.252, 9.754], [1.267, 7.266, 13.797], [3.06, 2.545, 16.338], [1.481, 7.548, 19.868], [2.892, 9.238, 16.267], [1.839, 2.474, 11.977], [0.444, 4.27, 11.674], [1.772, 0.76, 15.956], [0.923, 9.134, 14.972], [3.834, 6.384, 18.06], [10.36, 0.858, 14.024], [9.026, 5.486, 17.917], [8.426, 1.801, 13.807], [0.706, 0.538, 12.009], [3.192, 4.608, 16.13]]}, "structure_after_r2SCAN": {"cell_angstrom": [10.5, 10.5, 29.0], "elements": "O Si O O Si O O O O O O O Si Si O O Si Si O O Si O O O O O O Si Si O Si Si O Si Si Si O Si O O O Si Si O O O O O Si Si O O Si Si O O O O O O Si O O O O Si O O O O Si O O O O Hf O O Hf O O O O O O O Hf O O O O O O Hf O O O O Hf O O O Hf Hf O O Hf Hf O O O O O O O O Hf O Hf O Hf Hf O Hf O Hf O Hf O Hf Hf O Hf O O Hf O Hf Hf O O Hf O Hf Dy O Ce O O O O Dy Ce O Dy O Dy O O O O O Dy Dy O", "tags": "111010100010011100000100100111111011000101011111000100100001010010110010122222112211112221212122112212111122211111121222122221212111212122211211111111111111111111111", "positions_angstrom": [[3.74, 5.875, 9.946], [4.748, 7.881, 12.29], [0.615, 8.862, 12.039], [10.174, 3.996, 5.099], [5.243, 3.081, 10.808], [6.128, 1.006, 5.577], [6.306, 4.279, 10.686], [4.032, 7.667, 8.201], [0.287, 7.834, 7.415], [8.171, 8.088, 7.765], [5.756, 1.655, 10.133], [9.475, 1.37, 5.491], [5.433, 10.312, 6.472], [3.065, 4.554, 9.352], [9.9, 8.393, 9.749], [9.299, 1.873, 11.584], [9.619, 8.668, 8.165], [2.504, 10.096, 6.733], [2.319, 4.42, 5.478], [2.261, 8.677, 5.931], [0.765, 8.012, 5.871], [6.864, 6.784, 9.839], [1.303, 0.606, 6.36], [10.314, 9.224, 5.26], [1.914, 7.709, 9.935], [5.412, 8.695, 6.154], [7.575, 3.194, 5.401], [3.066, 3.158, 12.849], [6.656, 9.102, 14.374], [1.561, 4.291, 9.71], [0.547, 7.814, 10.806], [9.418, 2.029, 9.969], [9.638, 3.678, 9.696], [4.936, 7.294, 6.897], [6.627, 5.847, 11.164], [3.21, 6.15, 16.629], [6.409, 2.52, 7.704], [6.594, 1.3, 8.765], [6.242, 6.45, 7.344], [2.623, 0.045, 11.001], [8.523, 5.543, 8.323], [0.617, 0.404, 15.292], [10.264, 0.127, 6.144], [8.147, 1.316, 9.24], [4.264, 2.758, 18.015], [5.884, 8.85, 12.957], [0.321, 6.439, 11.644], [7.643, 10.42, 14.292], [9.132, 2.937, 5.808], [0.816, 5.0, 5.732], [6.099, 10.469, 7.954], [4.409, 8.329, 10.735], [6.217, 2.586, 6.078], [9.75, 4.507, 8.197], [2.037, 5.316, 17.477], [9.269, 3.171, 7.412], [0.504, 5.069, 7.33], [4.152, 6.164, 6.02], [0.719, 6.55, 5.167], [5.627, 9.478, 15.615], [3.755, 4.588, 6.251], [2.37, 4.612, 12.886], [2.544, 9.824, 8.325], [3.454, 4.271, 7.814], [3.418, 7.866, 13.145], [7.463, 6.754, 8.336], [5.421, 6.397, 12.082], [4.632, 2.966, 12.289], [3.888, 0.28, 6.331], [4.923, 3.544, 5.752], [3.495, 7.479, 9.715], [9.679, 10.195, 7.607], [1.926, 0.767, 19.78], [3.196, 2.589, 21.703], [0.47, 2.581, 21.897], [4.6, 7.831, 22.193], [3.228, 0.832, 23.654], [8.48, 0.833, 23.654], [8.67, 5.716, 13.912], [4.638, 1.268, 20.086], [0.464, 6.078, 21.902], [8.474, 4.332, 23.668], [9.629, 0.451, 19.584], [7.9, 5.168, 15.625], [3.204, 2.439, 14.288], [7.056, 6.886, 17.672], [9.847, 4.328, 22.193], [3.224, 4.33, 23.663], [0.789, 0.826, 23.712], [2.652, 7.408, 15.807], [3.187, 6.075, 21.706], [7.112, 4.415, 18.946], [8.437, 6.076, 21.707], [8.631, 7.218, 16.509], [8.446, 2.592, 21.707], [0.47, 9.576, 21.894], [10.065, 6.767, 14.847], [6.754, 9.821, 18.537], [1.938, 2.58, 23.285], [8.476, 7.829, 23.658], [9.561, 7.697, 20.02], [6.035, 7.836, 23.723], [5.684, 8.104, 18.565], [7.947, 3.706, 17.112], [9.921, 0.517, 16.38], [9.68, 4.596, 20.084], [4.6, 4.332, 22.192], [7.188, 2.584, 23.29], [5.716, 9.58, 21.901], [9.533, 4.027, 13.435], [7.556, 7.786, 14.785], [8.89, 8.908, 17.469], [4.073, 9.391, 18.107], [4.334, 7.785, 20.106], [7.009, 7.719, 20.043], [0.785, 7.829, 23.718], [2.677, 9.28, 19.539], [6.04, 0.832, 23.715], [9.852, 7.827, 22.19], [6.033, 4.332, 23.722], [8.445, 9.277, 19.546], [4.606, 0.834, 22.189], [3.224, 7.829, 23.66], [7.184, 6.081, 23.293], [5.721, 2.584, 21.9], [5.878, 2.769, 19.423], [5.713, 6.084, 21.906], [2.924, 2.538, 19.677], [3.194, 9.579, 21.704], [8.233, 6.086, 19.588], [0.358, 4.435, 18.517], [1.561, 2.664, 18.085], [1.936, 9.576, 23.285], [1.506, 9.644, 17.868], [8.446, 9.579, 21.706], [0.51, 0.832, 18.192], [0.782, 4.328, 23.719], [9.857, 0.828, 22.188], [7.186, 9.581, 23.287], [1.9, 4.365, 19.917], [7.664, 2.394, 15.617], [1.932, 6.076, 23.289], [9.702, 3.042, 17.619], [3.102, 6.02, 19.612], [7.53, 0.316, 16.655], [3.904, 3.26, 9.918], [2.573, 1.166, 9.522], [6.992, 2.033, 17.993], [4.5, 4.234, 20.077], [7.939, 5.857, 12.056], [0.337, 1.246, 9.742], [1.407, 7.52, 13.788], [3.014, 3.101, 16.277], [1.839, 7.479, 19.548], [3.195, 9.496, 16.168], [1.97, 2.364, 11.884], [0.532, 4.265, 11.702], [1.925, 1.015, 16.1], [1.238, 9.517, 14.734], [4.212, 6.578, 17.843], [10.595, 1.253, 14.006], [9.436, 5.782, 17.806], [8.554, 1.976, 13.766], [0.689, 0.515, 12.028], [3.836, 4.983, 15.698]]}, "notes_on_the_results": {"known_limit": "Where our DFT code holds a lanthanide's 4f shell in the core, it uses pslibrary's PAW files with an added f projector. That projector was set by agreement with VASP, so a repeat in VASP isn't wholly independent. "}, "run_times": ["melt and quench of 2 cells with the learned potential PET-MAD, 64 runs (165 atoms): 2,135 to 6,013 s each on 4 vCPUs (AMD EPYC, Intel Xeon).", "r²SCAN relaxation in our DFT code, 128 runs (165 atoms): 300 to 4,334 s each on 16 vCPUs (AMD EPYC, Intel Xeon).", "HSE06 single point in our DFT code, 4 runs (165 atoms): 596 to 1,143 s each on 16 vCPUs (AMD EPYC, Intel Xeon)."]}